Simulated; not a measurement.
{"formula": "RbGeI3", "space_group": "Pm-3m", "property": "orbital make-up of the electronic states", "method": {"name": "r²SCAN+rVV10, with Löwdin's projections of the states", "program": "our DFT code", "known_error": "In our tests on 61 crystals, our DFT code and VASP agreed within 0.05 eV on a centre and 1 point on a share nine times in ten, but another choice of orbitals often changes a share by 10 to 60% of itself, and typically moves a centre by 0.1 eV, or by 0.3 for an early metal's d and 0.7 for a metal's p."}, "notes": ["Our DFT code projects the states on free atoms' orbitals, made orthogonal by Löwdin's method, and our own script averages over energy, so counts and shares are approximate.", "A shell's centre is the mean energy of the middle 80% of its filled states, over all its element's atoms, and its marks are the means around their 10% and 90% points. Its count includes its share of the bonds, so a formally empty shell has one too.", "Energies are from the valence-band top, and states are counted down to −17 eV. A shell may have gaps between its marks, so its centre is a mean and needn't be a level. Weight in a distant band can pull a mark far out, and the centre too.", "The shares of the highest filled and the lowest empty state are means over any states that are degenerate with them. Those within 0.3 eV can differ, since a flatter band nearby can outweigh that state.", "The rest of the states lies in shells that aren't named, such as most elements' outer s, or in no orbital, as between the atoms. Most metals' empty p shells aren't projected on, so their neighbours' counts and shares take in part of that weight.", "These states are calculated without spin–orbit coupling, which would split I 5p and Rb 4p, and could mix or swap the make-up of the band edges.", "The remaining notes are on the crystal's structure and ground state.", "A real form can lie above another if it is made at high pressure or temperature. DFT can also misrank two forms, as r²SCAN puts rutile above anatase, and hcp Co above bcc.", "The ground state's two gaps alone don't show whether spin–orbit coupling has inverted the bands.", "With spin–orbit coupling a gap in r²SCAN+rVV10 is usually too narrow, unless the bands are inverted, so it needn't be nearer the real one than the gap without."], "caution": "Some of these results are doubtful; see the notes after them.", "structure": {"cell": {"a": 5.848}, "sites": [["Rb", "1a", 0, 0, 0], ["Ge", "1b", 0.5, 0.5, 0.5], ["I", "3c", 0, 0.5, 0.5]], "relaxed_in": "r²SCAN+rVV10", "starting_structure": "a calculated one from the Materials Project"}, "values": {"filled_shells": {"Rb 4p": {"electrons_per_atom": 6.0, "centre_eV": -11.77, "lower_mark_eV": -11.8, "upper_mark_eV": -11.7}, "Ge 4s": {"electrons_per_atom": 1.9, "centre_eV": -7.75, "lower_mark_eV": -11.8, "upper_mark_eV": -1.7}, "Ge 4p": {"electrons_per_atom": 2.0, "centre_eV": null, "lower_mark_eV": null, "upper_mark_eV": -2.2}, "I 5p": {"electrons_per_atom": 5.3, "centre_eV": -2.79, "lower_mark_eV": -4.8, "upper_mark_eV": -1.7}}, "shares_within_0.3_eV_of_the_valence_band_top_percent": {"I 5p": 57, "Ge 4s": 32, "Ge 4p": 9, "the rest": 2}, "shares_within_0.3_eV_of_the_conduction_band_bottom_percent": {"Ge 4p": 79, "I 5p": 5, "the rest": 15}, "shares_of_the_highest_filled_state_percent": {"I 5p": 63, "Ge 4s": 36, "the rest": 1}, "shares_of_the_lowest_empty_state_percent": {"Ge 4p": 85, "the rest": 15}}, "ground_state": {"method": "r²SCAN+rVV10", "program": "our DFT code", "energy_above_hull_meV_per_atom": 41, "magnetic_order": "none"}, "notes_on_the_results": {"notes": ["Part of Ge 4p lies far down, among the s bands, which pull its lower mark down to −13.1 eV, and can pull its centre too, which comes out at −5.17 eV, so neither is given as a value.", "The highest energy at which Rb 4p holds most of the states is −11.74 eV, and the next band begins 1.80 eV above that.", "At the valence-band top the band is so light that few k-points lie near it, so the shares within 0.3 eV of it may be off by 10 points.", "The remaining notes are on the crystal's structure and ground state.", "The crystal lies 41 meV per atom above another structure of this formula, one from the Materials Project in space group P2_12_12_1.", "In r²SCAN+rVV10, a gap as narrow as this crystal's is often half the real one, or less."]}, "run_times": {"this_property": ["Our DFT code, r²SCAN+rVV10 single point with density of states (5 atoms, 5×5×5 k-mesh, 10×10×10 k-mesh for the density of states): 18 s on 4 vCPUs (AMD EPYC)."]}}